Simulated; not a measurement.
{"formula": "K2NaThF8", "space_group": "Pmmm", "property": "magnetic ground state among collinear orders", "method": {"name": "r²SCAN", "program": "dft", "known_error": "On insulators without a U in our tests, it told rightly whether a magnet has a net moment or is an antiferromagnet in 124 of 135, missed measured ordered moments by 0.4 μB on average, and gave an order to 9 of 22 that really have none. Its competing phases and elements may have used any of our builds. Put on one zero, their energies agreed within 0.13 meV per atom in nine of ten, but about one magnetic run in fifty ended in another state."}, "notes": ["The moments are spins alone, and a site's is that within a sphere whose radius is about 0.4 of its atom's shortest bond.", "A label such as F1 counts that element's sites, in the structure's order.", "The values with spin–orbit coupling rest on a further run, with no atom moved and the spins started along c. All the others leave it out.", "Where the moments lie on non-metals, the gap in r²SCAN can be far narrower than a hybrid functional's."], "caution": "Some of these results are doubtful; see the notes after them.", "values": {"magnetic_order": "ferromagnetic", "kind_of_order_is_decided_in_this_method": false, "net_moment_μB_per_formula_unit": 1.0, "magnetisation_T": 0.059, "site_moments_μB": {"F1": 0.48}, "with_spin_orbit": {"sizes_of_spin_moments_μB": {"F": {"from": 0.0, "to": 0.48}}, "net_spin_moment_μB_per_formula_unit": 1.0}, "without_it_on_the_same_k_points": {"sizes_of_spin_moments_μB": {"F": {"from": 0.0, "to": 0.48}}, "net_spin_moment_μB_per_formula_unit": 1.0}}, "structure": {"cell": {"a": 4.209, "b": 5.941, "c": 7.843}, "sites": [["K", "2q", 0, 0, 0.2388], ["Na", "1f", 0.5, 0.5, 0], ["Th", "1h", 0.5, 0.5, 0.5], ["F", "2m", 0, 0.3351, 0], ["F", "2n", 0, 0.2897, 0.5], ["F", "4v", 0.5, 0.2686, 0.2712]], "relaxed_in": "r²SCAN", "starting_structure": "a calculated one from the Alexandria database"}, "ground_state": {"method": "r²SCAN", "program": "dft", "energy_above_hull_meV_per_atom": 45}, "notes_on_the_results": {"notes": ["The lowest orders that were compared lie within 1 meV per magnetic atom of each other, so in this method the crystal would order only below about 10 K, if at all, unless other pairs of spins couple more strongly.", "The magnetic order is undecided, since the lowest states are too close to rank with confidence. One of them has opposed spins and no net moment, and the values are for another.", "This is the lowest state found from 17 collinear starts. With the full k-points, and relaxed only where that promised a gain, the best other state, in which the share of F1–F1 pairs that are opposed is none at 3.98 Å, all at 4.21 Å and all at 7.84 Å, lies within 0.1 meV per magnetic atom of it. The atoms that count as magnetic here are 1/4 of the F."]}}